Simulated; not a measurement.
{"formula": "Cs2CdBr2F2", "space_group": "I4/mmm", "property": "Bader charges", "method": {"name": "r²SCAN+rVV10, with Bader's analysis of the density", "program": "our DFT code", "known_error": "In our tests on over 100 crystals, our DFT code's and VASP's mean charges of an element differed by 0.01 e in the median, and by about 0.3 e at most, in perchlorates, where our DFT code's match a calculation with all the electrons."}, "notes": ["A Bader charge is not an oxidation state: in a salt it's usually smaller, and in an alloy it also counts how the atoms share the space.", "Our own script averages the atoms' charges, and gives any maximum of the density on a bond between two like atoms of a non-metal or metalloid to those atoms.", "The remaining notes are on the crystal's structure and ground state.", "The gap of a halide in r²SCAN+rVV10 is typically 25 to 35% too narrow, by our tests."], "values": {"mean_charges_e": {"Cs": 0.85, "Cd": 1.28, "Br": -0.67, "F": -0.83}, "mean_basin_volumes_Å3": {"Cs": 33.2, "Cd": 15.9, "Br": 39.1, "F": 15.2}}, "structure": {"cell": {"a": 4.827, "c": 16.473}, "sites": [["Cs", "4e", 0, 0, 0.3817], ["Cd", "2a", 0, 0, 0], ["Br", "4e", 0, 0, 0.1612], ["F", "4c", 0, 0.5, 0]], "relaxed_in": "r²SCAN+rVV10", "starting_structure": "a calculated one, made by putting other elements into a structure from the Materials Project or the Crystallography Open Database and relaxing it with the learned potential PET-OMat"}, "ground_state": {"method": "r²SCAN+rVV10", "program": "our DFT code", "energy_above_hull_meV_per_atom": 36, "magnetic_order": "none"}, "run_times": {"this_property": ["Our DFT code, r²SCAN+rVV10 single point with Bader charges (7 atoms, 243 k-points): 23 s on 4 vCPUs (Intel Xeon)."]}}